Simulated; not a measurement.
{"formula": "RbTl4I5", "space_group": "Immm", "property": "spin–orbit splittings at the band edges", "method": {"name": "r²SCAN with spin–orbit coupling", "program": "dft", "known_error": "In our tests on 11 semiconductors with no atom heavier than tellurium, r²SCAN's split-off energies were typically 5% under the measured ones (in Carrier and Wei, arXiv:cond-mat/0403409), while its gaps are usually too narrow, and its spin splittings have had only one test against measurement (Sakano et al., arXiv:1205.3005)."}, "notes": ["The bands, and so the gap, were made self-consistent with spin–orbit coupling, with no atom moved.", "The crystal has an inversion, which with time reversal keeps every level twofold, so no band's spins are split.", "The ground state's gap with the coupling is from another run, whose band edges were sought in another way.", "Coordinates of k are in the reciprocal axes of the conventional cell.", "The remaining notes are on the crystal's structure and ground state.", "Without spin–orbit coupling, the gap in r²SCAN+rVV10 of a halide of Tl or Pb is typically about 10% too narrow.", "With spin–orbit coupling a gap in r²SCAN+rVV10 is usually too narrow, so it needn't be nearer the real one than the gap without."], "values": {"r²SCAN_gap_without_the_coupling_eV": 2.73, "r²SCAN_gap_with_the_coupling_eV": 2.29, "valence_top_at": "near k = (0, 0.46, 0.04)", "conduction_bottom_at": "near k = (0, 0.46, 0.04)", "valence_spin_splitting_meV": 0, "valence_spin_splitting_coefficient_α_eV_Å": 0, "conduction_spin_splitting_meV": 0, "conduction_spin_splitting_coefficient_α_eV_Å": 0}, "structure": {"cell": {"a": 4.963, "b": 7.017, "c": 24.852}, "sites": [["Rb", "2a", 0, 0, 0], ["Tl", "4i", 0, 0, 0.2032], ["Tl", "4i", 0, 0, 0.3996], ["I", "2d", 0.5, 0, 0.5], ["I", "4j", 0.5, 0, 0.1053], ["I", "4j", 0.5, 0, 0.3019]], "relaxed_in": "r²SCAN+rVV10", "starting_structure": "a calculated one from the Alexandria database"}, "ground_state": {"method": "r²SCAN+rVV10", "program": "dft", "energy_above_hull_meV_per_atom": 20, "magnetic_order": "none"}, "notes_on_the_results": {"notes": ["Without the coupling, neither edge is a threefold level that lies clear of the other bands, so no split-off energy is given."]}, "run_times": {"this_property": ["r²SCAN single point, 2 runs (10 atoms): 15 s (25 k-points) and 27 s (96 k-points) on 4 vCPUs (Intel Xeon).", "r²SCAN single point with band energies, 3 runs (10 atoms, 25 k-points): from 19 s (bands at 11 k-points) to 34 s (bands at 37 k-points) on 4 vCPUs (Intel Xeon), summing to 80 s.", "r²SCAN+SOC single point with band energies (10 atoms, 25 k-points, with a search for the band edges over many further k-points): 10 s on 16 vCPUs (AMD EPYC).", "Together these used 11 vCPU-minutes."]}}